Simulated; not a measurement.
{"formula": "Al7BN8", "space_group": "Cm", "property": "a dopant's or impurity's charge states, levels and formation energy", "of": {"defect": "Nb on Al's site", "site": ["Al", "4b", 0.3422, 0.2447, 0.1726]}, "series": ["Guests on Al's site in Al7BN8 (Cm)", "Nb on Al's site in different crystals"], "results": {"r²SCAN": {"method": {"name": "r²SCAN supercell at one k-point, searched from several starting structures in PBEsol, corrected for its size, and set against HSE06's band edges, with the energies of the states that are stable or nearly so from a larger supercell of 240 atoms", "program": "VASP 6.6.1 for the supercells and the alignment of the band edges, and our DFT code for the host's permittivities, gap in HSE06 and competing phases, with our own scripts for the search, the relaxations and the size correction", "known_error": "As it's run here, against 33 measured levels of 4d and 5d metals on a site (21 in Si or Ge), this method was 0.18 eV off on average, or 14% of the gap (35% at worst), and mostly too high, where guessing mid-gap is 26% off. Any that it didn't find in the gap (5) count as at its edge. That passed our mark. The tests of the method as it's run here weren't blind: the calculation, and our rules for which values count, were refined after results on those cases had been seen, though nothing was fitted to them. Formation energies were checked only for 8 interstitial 3d metals in Si, and were 0.43 eV (16%) from measured ones on average, and mostly too low.", "formation_energies": "They are VASP's, all lowered by 0.04 eV, which is our DFT code's difference from it on single points at a charge of +2, each with its own elements. That is because VASP's PAW files here are lighter."}, "values": {"host_band_gap_in_HSE06_eV": 5.08, "stable_charges": [2, 1, 0, -1, -2], "transition_levels": [{"charges": "+2/+1", "above_valence_band_eV": 2.95, "below_conduction_band_eV": 2.14}, {"charges": "+1/0", "above_valence_band_eV": 3.57, "below_conduction_band_eV": 1.52}, {"charges": "0/-1", "above_valence_band_eV": 4.25, "below_conduction_band_eV": 0.84}, {"charges": "-1/-2", "above_valence_band_eV": 4.68, "below_conduction_band_eV": 0.4}], "formation_energy_with_fermi_level_at_valence_band_top_eV": {"+2": -3.44, "+1": -0.49, "0": 3.08, "-1": 7.32, "-2": 12.01, "-3": 17.16, "-4": 22.71}, "formation_energy_with_fermi_level_in_mid_gap_eV": 1.64, "growth_for_these_energies": {"favours_the_defect": "most", "chemical_potentials_from_elements_at_0_K_eV": {"Nb": -0.81, "Al": -1.41}, "in_equilibrium_with": ["the phases into which the crystal would decompose, in its place", "solid NbN from the Materials Project", "solid AlN from the Materials Project"]}, "unpaired_electrons": {"+2": 0, "+1": 1, "0": null, "-1": null, "-2": 2}, "capture_of_a_carrier": {"charge_before": 1, "captures": "hole", "zero_phonon_line_eV": 2.95, "relaxation_energy_eV": 1.16, "mean_phonon_energy_meV": null, "huang_rhys_factor": null, "classical_barrier_to_nonradiative_capture_eV": null, "emission_peak_if_radiative_eV": 1.79, "emission_width_at_300_K_eV": null}}, "bader_charges": {"method": "Bader's partition of r²SCAN's density in our DFT code, on VASP's structures and spins, in units of e. They are usually much smaller than formal charges.", "by_the_cell's_charge": {"+2": {"guest": 2.39, "atom_that_it_replaces": 2.5, "nearest_neighbours": [{"element": "N", "count": 4, "mean_charge": -2.07, "in_the_perfect_crystal": -2.45}]}, "+1": {"guest": 2.07, "atom_that_it_replaces": 2.5, "nearest_neighbours": [{"element": "N", "count": 4, "mean_charge": -2.17, "in_the_perfect_crystal": -2.45}]}, "0": {"guest": 1.73, "atom_that_it_replaces": 2.5, "nearest_neighbours": [{"element": "N", "count": 4, "mean_charge": -2.27, "in_the_perfect_crystal": -2.45}]}, "−1": {"guest": 1.23, "atom_that_it_replaces": 2.5, "nearest_neighbours": [{"element": "N", "count": 4, "mean_charge": -2.29, "in_the_perfect_crystal": -2.45}]}, "−2": {"guest": 0.88, "atom_that_it_replaces": 2.5, "nearest_neighbours": [{"element": "N", "count": 4, "mean_charge": -2.36, "in_the_perfect_crystal": -2.45}]}}}, "second_code": {"method": "Our DFT code repeated the stable states in r²SCAN as single points on VASP's structures and spins, with its own PAW files and its own energies of the elements. It then searched each for a lower electronic state, with the spin free and the atoms held. The structures, the band edges, any change in a larger supercell and any hydrogen-like estimate are taken from the first calculation, so those aren't checked.", "levels_above_valence_band": {"(+2/+1)": {"VASP_eV": 2.95, "dft_eV": 2.96, "difference_as_percent_of_the_gap": 0.2}, "(+1/0)": {"VASP_eV": 3.57, "dft_eV": 3.57, "difference_as_percent_of_the_gap": 0.0}, "(0/−1)": {"VASP_eV": 4.25, "dft_eV": 4.25, "difference_as_percent_of_the_gap": 0.0}, "(−1/−2)": {"VASP_eV": 4.68, "dft_eV": 4.67, "difference_as_percent_of_the_gap": -0.3}}, "formation_energy_from_the_elements_in_mid_gap": {"VASP_eV": 2.28, "dft_eV": 2.24, "difference_as_percent": -1.5}, "search_by_charge": {"+2": "It found no state more than 0.05 eV lower.", "+1": "It found no state more than 0.05 eV lower.", "0": "It found no state more than 0.05 eV lower.", "−1": "It found no state more than 0.05 eV lower.", "−2": "It found no state more than 0.05 eV lower."}}, "g0w0": {"method": "Our DFT code ran G₀W₀ from r²SCAN, without spin–orbit coupling, on the host's own cell, with a k-mesh of 3×3×3, and on the defect's closed shells, with the supercell's 96 sites and one k-point. A closed shell's quasiparticle gives the level with the atoms held, and our own code corrects that for the cell's size, taking its charge as a point. VASP's energy of the relaxation that follows is added where an electron leaves, and subtracted where one arrives. A level that takes several electrons at once is the mean of its steps. These levels weren't converged in the cell's size or checked against measurements, and a d or f level can depend strongly on the functional from which G₀W₀ starts.", "host's_gap_eV": 5.84, "levels": {"(+2/+1)": {"r²SCAN's_level_as_percent_of_HSE06's_gap": 58, "G₀W₀'s_level_above_its_valence_band_eV": 3.17, "as_percent_of_its_gap": 54, "steps": [{"from_charge": 2, "to_charge": 1, "G₀W₀'s_level_with_the_atoms_held_eV": 4.08, "r²SCAN's_relaxation_energy_eV": 0.95, "change_in_a_larger_supercell_eV": 0.05}]}}}}, "HSE06": {"method": {"name": "HSE06 supercell at one k-point, with the atoms relaxed from where r²SCAN left them after a search in PBEsol, and also from where the other hybrid did, and corrected for its size, with r²SCAN's changes of energy in a larger supercell of 240 atoms", "program": "Our DFT code, after the semilocal runs in VASP 6.6.1, with our own scripts for the search, the relaxations and the size correction", "known_error": "As it's run here, against 33 measured levels of 4d and 5d metals on a site (21 in Si or Ge), this method was 0.12 eV off on average, or 10% of the gap (32% at worst), and mostly too high, where guessing mid-gap is 26% off. Any that it didn't find in the gap (6) count as at its edge. That passed our mark. The tests of the method as it's run here weren't blind: the calculation, and our rules for which values count, were refined after results on those cases had been seen, though nothing was fitted to them."}, "values": {"host_band_gap_eV": 5.04, "stable_charges": [2, 1, 0, -1, -2], "transition_levels": [{"charges": "+2/+1", "above_valence_band_eV": 2.82, "below_conduction_band_eV": 2.23}, {"charges": "+1/0", "above_valence_band_eV": 3.44, "below_conduction_band_eV": 1.61}, {"charges": "0/-1", "above_valence_band_eV": 4.13, "below_conduction_band_eV": 0.91}, {"charges": "-1/-2", "above_valence_band_eV": 4.55, "below_conduction_band_eV": 0.5}], "capture_of_a_carrier": {"charge_before": 1, "captures": "hole", "zero_phonon_line_eV": 2.82, "relaxation_energy_eV": 1.23, "mean_phonon_energy_meV": null, "huang_rhys_factor": null, "classical_barrier_to_nonradiative_capture_eV": null, "emission_peak_if_radiative_eV": 1.58, "emission_width_at_300_K_eV": null}}}, "DD-RSH-CAM": {"method": {"name": "DD-RSH-CAM supercell at one k-point, with the atoms relaxed from where r²SCAN left them after a search in PBEsol, and corrected for its size, with r²SCAN's changes of energy in a larger supercell of 240 atoms", "program": "Our DFT code, after the semilocal runs in VASP 6.6.1, with our own scripts for the search, the relaxations and the size correction", "known_error": "As it's run here, against 31 measured levels of 4d and 5d metals on a site (21 in Si or Ge), this method was 0.17 eV off on average, or 13% of the gap (32% at worst), and mostly too high, where guessing mid-gap is 25% off. Any that it didn't find in the gap (6) count as at its edge. That passed our mark. It gave no value for 2 more. The tests of the method as it's run here weren't blind: the calculation, and our rules for which values count, were refined after results on those cases had been seen, though nothing was fitted to them."}, "values": {"host_band_gap_eV": 5.89, "stable_charges": [2, 1, 0, -1, -2, -3, -4], "transition_levels": [{"charges": "+2/+1", "above_valence_band_eV": 3.43, "below_conduction_band_eV": 2.47}, {"charges": "+1/0", "above_valence_band_eV": 3.93, "below_conduction_band_eV": 1.97}, {"charges": "0/-1", "above_valence_band_eV": 4.82, "below_conduction_band_eV": 1.08}, {"charges": "-1/-2", "above_valence_band_eV": 5.07, "below_conduction_band_eV": 0.82}, {"charges": "-2/-3", "above_valence_band_eV": 5.72, "below_conduction_band_eV": 0.18}, {"charges": "-3/-4", "above_valence_band_eV": 5.85, "below_conduction_band_eV": 0.04}], "capture_of_a_carrier": {"charge_before": 1, "captures": "hole", "zero_phonon_line_eV": 3.43, "relaxation_energy_eV": 1.39, "mean_phonon_energy_meV": null, "huang_rhys_factor": null, "classical_barrier_to_nonradiative_capture_eV": null, "emission_peak_if_radiative_eV": 2.04, "emission_width_at_300_K_eV": null}}}}, "agreement": "The functionals r²SCAN, HSE06 and DD-RSH-CAM agree that this defect can turn positive (a donor level) or negative (an acceptor level), but not on its charges: in r²SCAN and HSE06 it is stable at a charge of +2, +1, 0, −1 and −2; in DD-RSH-CAM at +2, +1, 0, −1, −2, −3 and −4. A level counts here however deep it is, and needn't dope the crystal. Of the levels that can be compared, (−1/−2) differs most: r²SCAN, HSE06 and DD-RSH-CAM put it 92%, 90% and 86% of the way up their gaps, and differ by 6% of the gap. These results aren't independent: the hybrids start from r²SCAN's structures and spins, or from each other's, and try no other charge, and r²SCAN takes HSE06's band edges. At a charge of −1 their spins differ, with a net moment of 1 μB in r²SCAN, 1 μB in HSE06 and 3 μB in DD-RSH-CAM.", "formation_energy_from_the_elements_in_mid_gap": {"about": "The guest comes from its element at 0 K, and any atom that it replaces returns to its own, so no compound limits their chemical potentials. The Fermi level is in the middle of HSE06's gap, and each method has its own lowest charge there. The elements have r²SCAN's structures and magnetic orders in each method, but for weak moments and moves worth under 0.05 eV, and any change that r²SCAN found in a larger supercell is added in each. Unless it's noted otherwise, the r²SCAN and rev-vdW-DF2 values are VASP's, shifted by our DFT code's difference from it on single points in r²SCAN. The HSE06 value comes from the same code and supercells as its levels, with no dispersion forces. The rev-vdW-DF2 value comes from single points in VASP on r²SCAN's structures and spins, at each charge within 0.5 eV of the lowest in r²SCAN. HSE06's and rev-vdW-DF2's formation energies haven't been checked against measurements. HSE06's value rests on elemental Nb, and a hybrid is poorly suited to a metal with partly filled d bands.", "r²SCAN": {"program": "VASP, shifted towards our DFT code", "charge": 2, "energy_eV": 2.24}, "HSE06": {"program": "our DFT code", "charge": 2, "energy_eV": 2.27, "by_charge_with_fermi_level_at_valence_band_top_eV": {"+2": -2.78, "+1": 0.04, "0": 3.47, "−1": 7.61, "−2": 12.15}}, "rev-vdW-DF2": {"program": "VASP, shifted towards our DFT code", "charge": 2, "energy_eV": 2.55}, "agreement": {"on_the_sign": "they agree", "spread_eV": 0.31, "spread_as_percent_of_the_mean_size": 13}}, "explaining_quantities": {"about": "These are for the first supercell, and the charges that came out stable, except those whose energy is only an estimate. Each functional relaxes from the last one's structure, and stops once it's predicted to gain under 8 meV more (16 in r²SCAN, after its first step), so distances may be a few hundredths of an Å off its own minimum, or still the last one's. One k-point can split bonds that should be equal, by as much as 6% for a soft centre in a narrow gap, and so a splitting of that size doesn't show a real distortion. A guest's move off its site may be false too. Orbitals are Kohn–Sham ones at the supercell's one k-point, which misses the band edges, and count from that functional's own valence-band top with no correction for the cell's charge, so they aren't transition levels. The nearest atoms needn't all be bonded.", "host_band_edges_on_r²SCAN's_structure_with_the_mean_potentials_aligned": {"r²SCAN": {"valence_band_top_eV": 0.0, "conduction_band_bottom_eV": 4.35}, "HSE06": {"valence_band_top_eV": -0.65, "conduction_band_bottom_eV": 4.43}}, "host_static_permittivity_in_r²SCAN_principal_values": [8.9, 9.5, 9.6], "r²SCAN": {"moments_and_shares": "within VASP's atomic spheres", "nearest_atoms_of_the_replaced_atom_Å": {"N": [1.85, 1.88, 1.93, 1.93]}, "by_charge": {"+2": {"nearest_atoms_Å": {"N": [1.85, 1.96, 1.98, 1.98]}, "guest_off_its_site_Å": 0.11, "largest_move_of_a_host_atom_Å": 0.48, "the_cell's_moment_μB": 0, "highest_filled_orbital": {"eV": -0.27, "percent_on_the_guest": 0}, "lowest_empty_orbital": {"eV": 3.21, "percent_on_the_guest": 75}}, "+1": {"nearest_atoms_Å": {"N": [1.98, 2.01, 2.02, 2.02]}, "guest_off_its_site_Å": 0.13, "largest_move_of_a_host_atom_Å": 0.15, "the_cell's_moment_μB": 1, "moment_on_the_guest_μB": 0.62, "highest_filled_orbital": {"eV": 2.13, "percent_on_the_guest": 72}, "lowest_empty_orbital": {"eV": 3.29, "percent_on_the_guest": 77}}, "0": {"is_settled": false, "nearest_atoms_Å": {"N": [2.0, 2.09, 2.11, 2.14]}, "guest_off_its_site_Å": 0.22, "largest_move_of_a_host_atom_Å": 0.24, "the_cell's_moment_μB": 2, "moment_on_the_guest_μB": 1.24, "highest_filled_orbital": {"eV": 2.92, "percent_on_the_guest": 78}, "lowest_empty_orbital": {"eV": 4.12, "percent_on_the_guest": 59}}, "-1": {"is_settled": false, "nearest_atoms_Å": {"N": [2.0, 2.11, 2.12, 2.12]}, "guest_off_its_site_Å": 0.27, "largest_move_of_a_host_atom_Å": 0.28, "the_cell's_moment_μB": 1, "moment_on_the_guest_μB": 0.52, "highest_filled_orbital": {"eV": 2.85, "percent_on_the_guest": 65}, "lowest_empty_orbital": {"eV": 3.81, "percent_on_the_guest": 76}}, "-2": {"nearest_atoms_Å": {"N": [2.11, 2.12, 2.16, 2.24]}, "guest_off_its_site_Å": 0.34, "largest_move_of_a_host_atom_Å": 0.35, "the_cell's_moment_μB": 2, "moment_on_the_guest_μB": 1.17, "highest_filled_orbital": {"eV": 3.21, "percent_on_the_guest": 76}, "lowest_empty_orbital": {"eV": 4.55, "percent_on_the_guest": 73}}}}, "HSE06": {"moments_and_shares": "Hirshfeld's and Voronoi's, in our DFT code", "nearest_atoms_of_the_replaced_atom_Å": {"N": [1.85, 1.88, 1.93, 1.93]}, "by_charge": {"+2": {"nearest_atoms_Å": {"N": [1.84, 1.94, 1.96, 1.97]}, "guest_off_its_site_Å": 0.12, "largest_move_of_a_host_atom_Å": 0.5, "the_cell's_moment_μB": 0, "highest_filled_orbital": {"eV": -0.28, "percent_on_the_guest": 0}, "lowest_empty_orbital": {"eV": 4.2, "percent_on_the_guest": 51}}, "+1": {"nearest_atoms_Å": {"N": [1.98, 2.0, 2.01, 2.02]}, "guest_off_its_site_Å": 0.13, "largest_move_of_a_host_atom_Å": 0.14, "the_cell's_moment_μB": 1, "moment_on_the_guest_μB": 0.66, "highest_filled_orbital": {"eV": 2.16, "percent_on_the_guest": 54}, "lowest_empty_orbital": {"eV": 4.33, "percent_on_the_guest": 54}}, "0": {"nearest_atoms_Å": {"N": [1.98, 2.08, 2.1, 2.14]}, "guest_off_its_site_Å": 0.23, "largest_move_of_a_host_atom_Å": 0.23, "the_cell's_moment_μB": 2, "moment_on_the_guest_μB": 1.31, "highest_filled_orbital": {"eV": 2.98, "percent_on_the_guest": 58}, "lowest_empty_orbital": {"eV": 4.96, "percent_on_the_guest": 31}}, "-1": {"nearest_atoms_Å": {"N": [1.99, 2.09, 2.1, 2.11]}, "guest_off_its_site_Å": 0.27, "largest_move_of_a_host_atom_Å": 0.27, "the_cell's_moment_μB": 1, "moment_on_the_guest_μB": 0.61, "highest_filled_orbital": {"eV": 3.0, "percent_on_the_guest": 37}, "lowest_empty_orbital": {"eV": 4.8, "percent_on_the_guest": 50}}, "-2": {"nearest_atoms_Å": {"N": [2.11, 2.11, 2.15, 2.24]}, "guest_off_its_site_Å": 0.35, "largest_move_of_a_host_atom_Å": 0.35, "the_cell's_moment_μB": 2, "moment_on_the_guest_μB": 1.28, "highest_filled_orbital": {"eV": 3.23, "percent_on_the_guest": 55}, "lowest_empty_orbital": {"eV": 5.4, "percent_on_the_guest": 34}}}}, "DD-RSH-CAM": {"moments_and_shares": "Hirshfeld's and Voronoi's, in our DFT code", "nearest_atoms_of_the_replaced_atom_Å": {"N": [1.85, 1.88, 1.93, 1.93]}, "by_charge": {"+2": {"nearest_atoms_Å": {"N": [1.84, 1.94, 1.96, 1.96]}, "guest_off_its_site_Å": 0.12, "largest_move_of_a_host_atom_Å": 0.5, "the_cell's_moment_μB": 0, "highest_filled_orbital": {"eV": -0.3, "percent_on_the_guest": 0}, "lowest_empty_orbital": {"eV": 5.2, "percent_on_the_guest": 50}}, "+1": {"nearest_atoms_Å": {"N": [1.97, 2.0, 2.01, 2.02]}, "guest_off_its_site_Å": 0.13, "largest_move_of_a_host_atom_Å": 0.14, "the_cell's_moment_μB": 1, "moment_on_the_guest_μB": 0.69, "highest_filled_orbital": {"eV": 2.13, "percent_on_the_guest": 55}, "lowest_empty_orbital": {"eV": 5.35, "percent_on_the_guest": 53}}, "0": {"nearest_atoms_Å": {"N": [2.0, 2.09, 2.11, 2.15]}, "guest_off_its_site_Å": 0.22, "largest_move_of_a_host_atom_Å": 0.23, "the_cell's_moment_μB": 2, "moment_on_the_guest_μB": 1.37, "highest_filled_orbital": {"eV": 2.88, "percent_on_the_guest": 59}, "lowest_empty_orbital": {"eV": 5.89, "percent_on_the_guest": 30}}, "-1": {"nearest_atoms_Å": {"N": [2.07, 2.1, 2.12, 2.22]}, "guest_off_its_site_Å": 0.3, "largest_move_of_a_host_atom_Å": 0.31, "the_cell's_moment_μB": 3, "moment_on_the_guest_μB": 1.67, "highest_filled_orbital": {"eV": 3.38, "percent_on_the_guest": 32}, "lowest_empty_orbital": {"eV": 5.91, "percent_on_the_guest": 25}}, "-2": {"nearest_atoms_Å": {"N": [2.12, 2.12, 2.15, 2.25]}, "guest_off_its_site_Å": 0.35, "largest_move_of_a_host_atom_Å": 0.35, "the_cell's_moment_μB": 2, "moment_on_the_guest_μB": 1.34, "highest_filled_orbital": {"eV": 3.25, "percent_on_the_guest": 20}, "lowest_empty_orbital": {"eV": 6.39, "percent_on_the_guest": 32}}, "-3": {"nearest_atoms_Å": {"N": [2.03, 2.14, 2.2, 2.25], "B": [2.35]}, "guest_off_its_site_Å": 0.32, "largest_move_of_a_host_atom_Å": 0.73, "the_cell's_moment_μB": 1, "moment_on_the_guest_μB": 0.7, "highest_filled_orbital": {"eV": 3.41, "percent_on_the_guest": 20}, "lowest_empty_orbital": {"eV": 6.08, "percent_on_the_guest": 46}}, "-4": {"nearest_atoms_Å": {"N": [2.11, 2.12, 2.13, 2.24]}, "guest_off_its_site_Å": 0.34, "largest_move_of_a_host_atom_Å": 0.35, "the_cell's_moment_μB": 2, "moment_on_the_guest_μB": 1.34, "highest_filled_orbital": {"eV": 3.31, "percent_on_the_guest": 2}, "lowest_empty_orbital": {"eV": 6.21, "percent_on_the_guest": 32}}}}}, "structure": {"host": {"relaxed_in": "r²SCAN", "relaxed_by": "our DFT code", "cell": {"a": 9.766, "b": 6.092, "c": 7.183, "beta": 132.7}, "sites": [["Al", "2a", 0, 0, 0], ["Al", "2a", 0.0951, 0, 0.6771], ["Al", "2a", 0.5158, 0, 0.004], ["Al", "4b", 0.2637, 0.2519, 0.5113], ["Al", "4b", 0.3422, 0.2447, 0.1726], ["B", "2a", 0.5887, 0, 0.6741], ["N", "2a", 0.3234, 0, 0.0039], ["N", "2a", 0.4203, 0, 0.671], ["N", "2a", 0.7938, 0, 0.9766], ["N", "2a", 0.9055, 0, 0.6749], ["N", "4b", 0.0727, 0.2707, 0.5221], ["N", "4b", 0.1504, 0.2458, 0.1743]], "starting_structure": "an ordered model of a disordered alloy, made by putting other elements into a structure from the Materials Project or the Crystallography Open Database and relaxing it with the learned potential PET-OMat"}, "defect_in_r²SCAN": {"supercell_vectors_Å": [[9.766, 0.0, 0.005], [4.883, -9.137, 0.003], [-0.018, 0.0, -10.558]], "the_16_nearest_atoms_from_the_guest_by_charge_Å": {"+2": [["N", 0.64, 0.25, 1.72], ["N", 0.61, -1.63, -0.89], ["N", 0.44, 1.59, -1.09], ["N", -1.98, -0.06, 0.05], ["N", 2.92, -0.01, 0.0], ["Al", 2.38, 1.53, -0.91], ["Al", -2.48, 1.54, -0.9], ["Al", 2.5, 0.03, 1.8], ["Al", -0.08, -1.59, -2.65], ["B", -0.14, 1.53, -2.7], ["Al", -0.1, -3.11, 0.05], ["Al", 2.53, -1.58, -0.89], ["Al", -0.08, 3.12, 0.05], ["Al", -2.5, -0.04, 1.88], ["Al", -0.07, 1.63, 2.72], ["Al", -2.62, -1.59, -0.9]], "+1": [["N", 0.6, -1.61, -0.98], ["N", 0.46, -0.18, 1.95], ["N", 0.38, 1.6, -1.18], ["N", -2.02, 0.0, -0.01], ["N", 2.82, 0.02, -0.02], ["Al", 2.3, 1.56, -0.96], ["Al", 2.39, -0.01, 1.8], ["Al", -0.11, -3.07, -0.03], ["Al", -0.1, 1.55, 2.66], ["Al", 2.49, -1.57, -0.95], ["Al", -2.51, 1.55, -0.95], ["B", -0.16, -1.57, 2.67], ["Al", -0.12, -1.55, -2.7], ["Al", -0.11, 3.11, -0.03], ["Al", -2.57, 0.01, 1.79], ["B", -0.17, 1.55, -2.73]], "0, not settled": [["N", 0.5, -1.66, -1.01], ["N", 0.36, -0.14, 2.06], ["N", 0.27, 1.72, -1.2], ["N", -2.14, 0.01, -0.02], ["N", 2.7, 0.04, -0.01], ["Al", 2.15, 1.59, -0.95], ["Al", 2.26, 0.01, 1.82], ["Al", 2.37, -1.55, -0.95], ["Al", -0.22, -3.05, -0.02], ["B", -0.26, -1.5, 2.7], ["Al", -0.23, -1.53, -2.69], ["Al", -0.21, 1.56, 2.68], ["B", -0.28, 1.62, -2.68], ["Al", -0.23, 3.14, -0.03], ["Al", -2.6, 1.55, -0.92], ["Al", -2.64, 0.03, 1.77]], "-1, not settled": [["N", 0.39, -0.38, 1.93], ["N", 0.34, 1.52, -1.43], ["N", -2.11, -0.12, -0.12], ["N", 0.52, -1.72, -1.14], ["N", 2.77, -0.09, -0.15], ["Al", -0.13, 1.49, 2.39], ["Al", 2.29, -0.05, 1.68], ["Al", 2.19, 1.47, -1.05], ["Al", -0.14, 2.87, -0.08], ["B", -0.22, -1.69, 2.56], ["Al", 2.37, -1.66, -1.07], ["Al", -2.61, -0.07, 1.66], ["Al", -2.55, 1.44, -1.04], ["Al", -0.18, -3.13, -0.17], ["B", -0.22, 1.45, -2.86], ["Al", -0.18, -1.63, -2.81]], "-2": [["N", 0.41, -1.76, -1.08], ["N", 0.27, -0.37, 2.07], ["N", 0.21, 1.63, -1.4], ["N", -2.24, -0.12, -0.09], ["N", 2.66, -0.1, -0.09], ["Al", 2.05, 1.48, -0.97], ["Al", 2.13, -0.05, 1.74], ["Al", -0.24, 1.46, 2.42], ["Al", -0.26, 2.89, -0.02], ["Al", 2.26, -1.66, -1.01], ["B", -0.34, -1.65, 2.64], ["Al", -0.3, -3.14, -0.1], ["Al", -2.64, 1.42, -0.98], ["Al", -2.68, -0.08, 1.69], ["B", -0.34, 1.51, -2.8], ["Al", -0.3, -1.63, -2.75]]}}}, "notes": {"on all the methods": ["Charges from +2 to −4 were calculated, in a supercell of 96 atoms whose images lie 9.8 Å apart. There, at one mean-value k-point, away from Γ, VASP relaxed 193 defect structures with PBEsol, and then, with r²SCAN, the best at each charge that the defect held. A relaxation stops, often at its first step in the second functional, once it is predicted to gain under 4 meV more in the first or 8 meV in the second (16 after its first step), and that gain is counted. One that runs out of steps may have up to 50 meV left. The size correction (after Kumagai and Oba) uses a static permittivity of 8.9 to 9.6 by axis. Of the structures in PBEsol, 56 began from random distortions on the reported site, at charges of +2, +1, 0, −1, −2 and −3. Where PBEsol left other forms near the best there, the lowest few were relaxed in r²SCAN too. Last, two in PBEsol began from the best structure of a nearby charge. That stage, with its finds carried to nearby charges, lowered the first supercell's own state by 0.35 eV at +2 and 0.35 eV at −3. Each of three sites of Al had its own search through the charges. The numbers here are for the site Al5, on which the defect costs least in r²SCAN, to within 0.05 eV, at a charge of 0. Of the five sites that Al has, only three were calculated.", "The levels on the other sites are only for information, and are from r²SCAN's energies in the first supercell, counted from HSE06's valence-band top. On Al4 it costs as much in mid-gap, and has (+2/+1) at 3.24 eV; (+1/0) at 3.49 eV; (0/−1) at 4.21 eV; (−1/−2) at 4.84 eV. On Al3 it costs 0.65 eV more in mid-gap, and has (+2/+1) at 2.65 eV; (+1/0) at 3.62 eV; (0/−1) at 4.52 eV; (−1/−2) at 4.95 eV.", "Only the nearest neighbours are listed, so longer bonds may be left out.", "An element's sites are numbered in the order in which the structure lists them.", "Every value leaves out spin–orbit coupling, which in r²SCAN hardly changes the host's gap.", "The host was relaxed with its symmetry kept. On a coarser k-mesh that both codes took, VASP's gap with the supercell's PAW files differs from our DFT code's in HSE06 by −0.005 eV (−0.1%), and in DD-RSH-CAM by −0.019 eV (−0.3%).", "DD-RSH-CAM's share of exact exchange comes from the electronic permittivity in r²SCAN, and wasn't made self-consistent. Fitted to the screening in the random-phase approximation on r²SCAN's bands, its inverse range is 1.45 Å⁻¹.", "The search can still miss a lower structure. In 91 settled defects of a random sample, twelve further random starting structures at each charge that they held lowered the least energy at some Fermi level by over 0.1 eV in 11, in r²SCAN's first supercell. The median of those falls was 0.4 eV (17% of the gap), and the largest 1.9 eV. Counting unstable charges too, 27 of 424 states fell by over 0.1 eV. This record's values include no such further random structures.", "At a charge of +2 and −3, the stage with random starts replaced the search's earlier state, for a gain of under 0.5 eV. That earlier state didn't go on to any larger supercell or hybrid, where it could be the lower. ", "To scale any error here, 0.1 eV is 2% of this crystal's gap in HSE06. The tests and other runs of ours that the methods' notes cite mostly used earlier builds of the programs."], "on r²SCAN": ["Aligned by the mean electrostatic potential, HSE06's valence-band top lies 0.65 eV below r²SCAN's, and its conduction-band bottom 0.08 eV above r²SCAN's, whose gap is 4.35 eV with the supercell's settings. Unless it is said below, a deep level stays put while those edges move, so its depth changes by that edge's shift.", "With r²SCAN, VASP also relaxed the states that are stable or nearly so in a larger supercell, of 240 atoms whose images lie 14.4 Å apart, and corrected them likewise. That changed their energies by −0.08 eV at +2, −0.03 eV at +1, −0.03 eV at 0, +0.01 eV at −1, +0.02 eV at −2 and 0.00 eV at −3. The results include those changes, while the structures and the relaxation that follows a capture are the first cell's. Any other charge takes the change of the nearest one that was repeated. Counting from the valence-band top, the first cell alone gave (+2/+1) at 2.90 eV; (+1/0) at 3.57 eV; (0/−1) at 4.22 eV; (−1/−2) at 4.67 eV.", "At a charge of +2, it has 4 N at 1.85 to 1.98 Å, where Al had 4 N at 1.85 to 1.93 Å. At a charge of +1, with one unpaired electron and 84% of the atoms' spin on one Nb, it has 4 N at 1.98 to 2.02 Å, where Al had 4 N at 1.85 to 1.93 Å. At a charge of 0, with two unpaired electrons and 87% of the atoms' spin on one Nb, it has 4 N at 2.00 to 2.14 Å, where Al had 4 N at 1.85 to 1.93 Å. At a charge of −1, with one unpaired electron and 71% of the atoms' spin on one Nb, it has 4 N at 2.00 to 2.12 Å, where Al had 4 N at 1.85 to 1.93 Å, and lies 0.3 Å off the site. At a charge of −2, with two unpaired electrons and 83% of the atoms' spin on one Nb, it has 4 N at 2.11 to 2.24 Å, where Al had 4 N at 1.85 to 1.93 Å, and lies 0.3 Å off the site.", "These energies put the crystal 135 meV per atom above its competing phases of other formulas, so it is taken as level with them, which narrows the chemical potentials' range or fixes them.", "At a charge of +1 the defect can capture a hole from the valence-band top, which frees 2.95 eV. The atoms then move, by 3.0 amu^½ Å in mass-weighted distance, and give 1.16 eV to phonons, so the emission peaks at 1.79 eV. Of that relaxation, 0.30 eV is the correction for the cell's size, mostly for the ions' polarisation beyond it. The motion and its forces are only those within the cell. Any error in HSE06's gap passes into these energies. So this capture's relaxation probably includes a step from one well to another, which one pair of parabolas doesn't describe, and no phonon energy, Huang–Rhys factor, barrier or width is given. This isn't the light of a transition within Nb's own d or f shells, which wasn't calculated. In our tests of an earlier version of this method in GaN, emission peaks were 0.15 to 0.9 eV too low, or 4 to 26% of its gap.", "Where Nb has a partly filled d or f shell, its levels are less sure, since r²SCAN misplaces such a shell. The spin isn't settled, since in the first supercell, with no unpaired electrons the charge of 0 lies only about 0.11 eV higher than with two; and with three unpaired electrons the charge of −1 lies only about 0.10 eV higher than with one.", "N₂ is taken as no richer than at 1000 K and 1 bar, and all else is at 0 K. With the Fermi level less than 1.72 eV above the valence-band top its energy is below zero, so it would form until it had pushed the Fermi level back. No growth is in equilibrium with so unstable a crystal. ", "The size correction reaches 1.9 eV in the first supercell, so the energy at a charge of −4 is less sure. By this method, the last electron at a charge of −2 is bound hardly more deeply, if at all, than one that traps itself in the perfect crystal, which gains perhaps 0.32 eV with its self-interaction avoided. So it may belong or pass to the host, and that charge may not be stable. HSE06 often makes so wide a gap too narrow, by a few tenths of an eV or, in the widest, by over 2 eV, so levels may lie further from one edge or both than is given, and one just inside the true gap may be missed. The edges' error also passes into the formation energies of charged states, and of those with a shallow or localised carrier.", "The chemical potentials rest on energies at 0 K in r²SCAN, by our DFT code, of the elements, the host and any competing phases, each relaxed within its symmetry and searched for lower magnetic states in small cells. Those phases were picked from lists of known and predicted crystals by earlier calculations and learned potentials' estimates, so one may have been missed. Unmeasured cells that seem to be only the host with a little of the guest weren't counted.", "The formation energy depends only on the difference between the two chemical potentials, and other pairs may give the same."], "on HSE06": ["Our DFT code then relaxed the perfect cell and eleven of the defect's structures in HSE06, on the same lattice. The perfect cell's atoms moved by up to 0.01 Å, which gained 0.01 eV, and the defect's structures were given the same moves beforehand. The valence-band top and the gap of 5.04 eV are HSE06's by our DFT code for the crystal's own cell, whose atoms were relaxed likewise, but on a k-mesh and with its symmetry kept. That narrowed the gap by 0.04 eV.", "At each structure's end our DFT code searched for a lower electronic state, with the net spin free. The atoms were held in that search, so it can miss a state that is lower only once they have moved. For the states that count it found none more than 0.03 eV lower.", "At a charge of −1 the defect was also relaxed from the structure and spin that it has in DD-RSH-CAM, which gave no clearly lower state that it holds tightly.", "With r²SCAN, VASP also relaxed the states that are stable or nearly so in a larger supercell, of 240 atoms whose images lie 14.4 Å apart, and corrected them likewise. That changed their energies by −0.08 eV at +2, −0.03 eV at +1, −0.03 eV at 0, +0.01 eV at −1, +0.02 eV at −2 and 0.00 eV at −3. HSE06 wasn't run in that cell, and its energies at those charges are given the same changes. Any other charge takes the change of the nearest one that was repeated.", "As the Fermi level rises through the gap, the defect's charge goes from +2 to +1, then 0, then −1, then −2. (+2/+1) lies 2.82 eV above the valence-band top and 2.23 eV below the conduction-band bottom. (+1/0) lies 3.44 eV above the valence-band top and 1.61 eV below the conduction-band bottom. (0/−1) lies 4.13 eV above the valence-band top and 0.91 eV below the conduction-band bottom. (−1/−2) lies 4.55 eV above the valence-band top and 0.50 eV below the conduction-band bottom.", "Counting from the valence-band top, the study from r²SCAN's energies, in HSE06's gap of 5.08 eV on r²SCAN's structure, has (+2/+1) at 2.95 eV; (+1/0) at 3.57 eV; (0/−1) at 4.25 eV; (−1/−2) at 4.68 eV.", "At a charge of +2, it has 4 N at 1.84 to 1.97 Å, where Al had 4 N at 1.85 to 1.93 Å. At a charge of +1, with one unpaired electron and 66% of the atoms' spin on one Nb, it has 4 N at 1.98 to 2.02 Å, where Al had 4 N at 1.85 to 1.93 Å. At a charge of 0, with two unpaired electrons and 66% of the atoms' spin on one Nb, it has 4 N at 1.98 to 2.14 Å, where Al had 4 N at 1.85 to 1.93 Å. At a charge of −1, with one unpaired electron and 56% of the atoms' spin on one Nb, it has 4 N at 1.99 to 2.11 Å, where Al had 4 N at 1.85 to 1.93 Å, and lies 0.3 Å off the site. At a charge of −2, with two unpaired electrons and 62% of the atoms' spin on one Nb, it has 4 N at 2.11 to 2.24 Å, where Al had 4 N at 1.85 to 1.93 Å, and lies 0.3 Å off the site.", "The defect's own relaxation in HSE06 gained 0.03 eV at +2, 0.01 eV at +1, 0.01 eV at 0, 0.02 eV at −1, 0.02 eV at −2, 0.02 eV at −3 and 0.01 eV at −4.", "At a charge of +1 the defect can capture a hole from the valence-band top, which frees 2.82 eV. The atoms then move, by 3.1 amu^½ Å in mass-weighted distance, and give 1.23 eV to phonons, so the emission peaks at 1.58 eV. Of that relaxation, 0.30 eV is the correction for the cell's size, mostly for the ions' polarisation beyond it. The motion and its forces are only those within the cell. Any error in HSE06's gap passes into these energies. So this capture's relaxation probably includes a step from one well to another, which one pair of parabolas doesn't describe, and no phonon energy, Huang–Rhys factor, barrier or width is given. This isn't the light of a transition within Nb's own d or f shells, which wasn't calculated. This hybrid's light, as it's calculated here, wasn't checked against measurement.", "Where Nb has a partly filled d or f shell, its levels are less sure, since its starting structures and spins come from semilocal functionals, and a hybrid too can misplace such a shell.", "In the study in r²SCAN, the last electron at a charge of −2 is bound hardly more deeply, if at all, than one that traps itself in the perfect crystal, which gains perhaps 0.32 eV with its self-interaction avoided. So it may belong or pass to the host, and that charge may not be stable. HSE06 often makes so wide a gap too narrow, by a few tenths of an eV or, in the widest, by over 2 eV, so levels may lie further from one edge or both than is given, and one just inside the true gap may be missed."], "on DD-RSH-CAM": ["Our DFT code then relaxed the perfect cell and ten of the defect's structures in DD-RSH-CAM, on the same lattice. The perfect cell's atoms hardly moved. The valence-band top and the gap of 5.89 eV are DD-RSH-CAM's by our DFT code for the crystal's own cell, whose atoms were relaxed likewise, but on a k-mesh and with its symmetry kept. That hardly changed the gap. DD-RSH-CAM's share of exact exchange falls from 100% at short range to 23% at long range, which is the inverse of the crystal's electronic permittivity, and is half way between at 0.3 Å.", "At each structure's end our DFT code searched for a lower electronic state, with the net spin free. The atoms were held in that search, so it can miss a state that is lower only once they have moved. For the states that count it found none more than 0.03 eV lower.", "With r²SCAN, VASP also relaxed the states that are stable or nearly so in a larger supercell, of 240 atoms whose images lie 14.4 Å apart, and corrected them likewise. That changed their energies by −0.08 eV at +2, −0.03 eV at +1, −0.03 eV at 0, +0.01 eV at −1, +0.02 eV at −2 and 0.00 eV at −3. DD-RSH-CAM wasn't run in that cell, and its energies at those charges are given the same changes. Any other charge takes the change of the nearest one that was repeated.", "As the Fermi level rises through the gap, the defect's charge goes from +2 to +1, then 0, then −1, then −2, then −3, then −4. (+2/+1) lies 3.43 eV above the valence-band top and 2.47 eV below the conduction-band bottom. (+1/0) lies 3.93 eV above the valence-band top and 1.97 eV below the conduction-band bottom. (0/−1) lies 4.82 eV above the valence-band top and 1.08 eV below the conduction-band bottom. (−1/−2) lies 5.07 eV above the valence-band top and 0.82 eV below the conduction-band bottom. (−2/−3) lies 5.72 eV above the valence-band top and 0.18 eV below the conduction-band bottom. (−3/−4) lies 5.85 eV above the valence-band top and 0.04 eV below the conduction-band bottom.", "Counting from the valence-band top, the study from r²SCAN's energies, in HSE06's gap of 5.1 eV, has (+2/+1) at 2.95 eV; (+1/0) at 3.57 eV; (0/−1) at 4.25 eV; (−1/−2) at 4.68 eV. That puts (+2/+1) 2.14 eV, (+1/0) 1.52 eV, (0/−1) 0.84 eV and (−1/−2) 0.40 eV below HSE06's conduction-band bottom.", "At a charge of +2, it has 4 N at 1.84 to 1.96 Å, where Al had 4 N at 1.85 to 1.93 Å. At a charge of +1, with one unpaired electron and 69% of the atoms' spin on one Nb, it has 4 N at 1.97 to 2.02 Å, where Al had 4 N at 1.85 to 1.93 Å. At a charge of 0, with two unpaired electrons and 69% of the atoms' spin on one Nb, it has 4 N at 2.00 to 2.15 Å, where Al had 4 N at 1.85 to 1.93 Å. At a charge of −1, with three unpaired electrons and 56% of the atoms' spin on one Nb, it has 4 N at 2.07 to 2.22 Å, where Al had 4 N at 1.85 to 1.93 Å, and lies 0.3 Å off the site. At a charge of −2, with two unpaired electrons and 64% of the atoms' spin on one Nb, it has 4 N at 2.12 to 2.25 Å, where Al had 4 N at 1.85 to 1.93 Å, and lies 0.3 Å off the site.", "The defect's own relaxation in DD-RSH-CAM gained 0.05 eV at +2, 0.01 eV at +1, 0.01 eV at 0, 0.02 eV at −1, 0.03 eV at −2, 0.03 eV at −3 and 0.03 eV at −4.", "At a charge of +1 the defect can capture a hole from the valence-band top, which frees 3.43 eV. The atoms then move, by 3.2 amu^½ Å in mass-weighted distance, and give 1.39 eV to phonons, so the emission peaks at 2.04 eV. Of that relaxation, 0.30 eV is the correction for the cell's size, mostly for the ions' polarisation beyond it. The motion and its forces are only those within the cell. Any error in DD-RSH-CAM's gap passes into these energies. So this capture's relaxation probably includes a step from one well to another, which one pair of parabolas doesn't describe, and no phonon energy, Huang–Rhys factor, barrier or width is given. This isn't the light of a transition within Nb's own d or f shells, which wasn't calculated. This hybrid's light, as it's calculated here, wasn't checked against measurement.", "Where Nb has a partly filled d or f shell, its levels are less sure, since its starting structures and spins come from semilocal functionals, and a hybrid too can misplace such a shell. That near the conduction-band bottom, and at so high a charge, (−2/−3) and (−3/−4) may not lie in the gap at all, given the error of the correction for the cell's size.", "The charge −3 is stable by only 0.06 eV, which is within this method's error, so it may not be stable at all. In the study in r²SCAN, the last electron at a charge of −2, −3 and −4 is bound hardly more deeply, if at all, than one that traps itself in the perfect crystal, which gains perhaps 0.32 eV with its self-interaction avoided. So it may belong or pass to the host, and those charges may not be stable."]}, "run_times": ["HSE06 single point, with a search for lower states, in our DFT code, 2 runs (96 atoms): 156 to 303 s each on 8 vCPUs (AMD EPYC, Intel Xeon).", "HSE06 relaxation, with a search for lower states, in our DFT code, 12 runs (96 atoms): 151 to 2,970 s each on 8 vCPUs (AMD EPYC, Intel Xeon).", "HSE06 band edges of the host in our DFT code (16 atoms): 18 s on 16 vCPUs (AMD EPYC).", "HSE06 relaxation of the host's own cell in our DFT code (16 atoms): 50 s on 8 vCPUs (AMD EPYC).", "HSE06 band edges of the host in our DFT code (16 atoms): 128 s on 8 vCPUs (Intel Xeon).", "DD-RSH-CAM single point, with a search for lower states, in our DFT code, 2 runs (96 atoms): 121 to 243 s each on 8 vCPUs (AMD EPYC).", "DD-RSH-CAM relaxation, with a search for lower states, in our DFT code, 11 runs (96 atoms): 151 to 4,025 s each on 8 vCPUs (AMD EPYC, Intel Xeon).", "DD-RSH-CAM band edges of the host in our DFT code (16 atoms): 27 s on 16 vCPUs (AMD EPYC).", "DD-RSH-CAM relaxation of the host's own cell in our DFT code (16 atoms): 93 s on 8 vCPUs (AMD EPYC).", "DD-RSH-CAM band edges of the host in our DFT code (16 atoms): 83 s on 8 vCPUs (AMD EPYC).", "HSE06 single point of a reference in our DFT code, 2 runs (1 atoms): 12 to 21 s each on 8 vCPUs (AMD EPYC).", "r²SCAN single point, with a search for lower states, in our DFT code, 6 runs (96 atoms): 30 to 258 s each on 8 vCPUs (AMD EPYC, Intel Xeon).", "r²SCAN single point of a reference in our DFT code, 2 runs (1 atoms): 3 to 9 s each on 8 vCPUs (AMD EPYC, Intel Xeon).", "G₀W₀ of the host in our DFT code (16 atoms): 20 s on 16 vCPUs (AMD EPYC).", "G₀W₀ of a doped supercell in our DFT code (96 atoms): 44 s on 16 vCPUs (AMD EPYC)."]}